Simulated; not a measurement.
{"formula": "Rh4Ir3Zn", "space_group": "C2/m", "property": "Mössbauer parameters", "of": {"nucleus": "193Ir"}, "method": {"name": "r²SCAN", "program": "dft", "known_error": "These runs use's own PAW data, which differ from the ground state's."}, "notes": ["Spin–orbit coupling is left out, which can move the gradients at and beside Ir. In our tests it moved some heavy elements' by next to nothing, and Bi's in Bi₂Se₃ by over half."], "values": {"sites": {"Ir1": {"isomer_shift_mm_per_s": 0.57, "quadrupole_splitting_mm_per_s": -0.54, "Vzz_1e21_V_per_m2": -3.49, "asymmetry": 0.07, "Vzz_axis": "along c"}, "Ir2": {"isomer_shift_mm_per_s": 0.47, "quadrupole_splitting_mm_per_s": -0.79, "Vzz_1e21_V_per_m2": -5.12, "asymmetry": 0.11, "Vzz_axis": "at 41° to its shortest bond (to Rh)"}}, "mean_isomer_shift_mm_per_s": 0.5}, "structure": {"cell": {"a": 8.501, "b": 3.816, "c": 7.671, "beta": 117.1}, "sites": [["Rh", "4i", 0.2438, 0, 0.869], ["Rh", "4i", 0.2537, 0, 0.3785], ["Ir", "2a", 0, 0, 0], ["Ir", "4i", 0.4976, 0, 0.7569], ["Zn", "2c", 0, 0, 0.5]], "relaxed_in": "r²SCAN", "starting_structure": "a calculated one from the Alexandria database"}, "ground_state": {"method": "r²SCAN", "program": "dft", "energy_above_hull_meV_per_atom": 26, "magnetic_order": "none"}, "notes_on_the_results": {"notes": ["The parameters are for atoms at rest. Velocities are for the γ ray of 73 keV. The splitting has the sign of eQVzz, for the ground level's tabulated quadrupole moment Q of +751 mb (Stone, IAEA, INDC(NDS)-0833, 2021). A site's number counts its element's sites in the structure's order.", "By Löwdin's projections in the DFT code, Ir1's d orbitals hold 7.84 electrons, and dxy + dx²−y² − (dxz + dyz)/2 − dz² is +0.04, with z along the axis of Vzz; Ir2's d orbitals hold 7.89 electrons, and dxy + dx²−y² − (dxz + dyz)/2 − dz² is 0.00, with z along the axis of Vzz. These counts move charge from anions to cations, so they compare only between sites with like neighbours, and to about 0.03 electron. A positive imbalance makes Vzz more positive, but uneven p orbitals, which aren't counted, often outweigh it.", "The isomer shift is against Ir metal, from the density at the nucleus by a straight line that is fitted to the measured shifts of 7 sites. So few sites make the known error itself unsure, and five of them are complex ions, which we calculated in salts of our own choice."]}, "run_times": {"this_property": ["r²SCAN single point with electric field gradients (8 atoms, 3,888 k-points): 81 s on 16 vCPUs (Intel Xeon).", "r²SCAN single point with electric field gradients on a coarser k-mesh as a check (8 atoms, 1,920 k-points): 3.0 min on 4 vCPUs (Intel Xeon).", "r²SCAN single point (8 atoms, 882 k-points): 22 s on 16 vCPUs (AMD EPYC).", "Together these used 40 vCPU-minutes."]}}